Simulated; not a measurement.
{"step": "CH3NC* + O* → CH2NC* + OH*", "face": "W(110)", "about": "Part of a network of reactions for the thermal atomic layer deposition of W on itself. The slab was cut from the crystal at rev-vdW-DF2's lattice (a = 3.172 Å), and is 6.7 Å thick, with its lowest 50% of atoms held. In rev-vdW-DF2's tests of this slab with Cl, CO and an adatom, a finer k-mesh than the energies' moved an energy of adsorption by up to 0.04 eV (2.1%), a wider cell (where the site was the same) by 0.010 eV (0.5%), and more held layers by 0.02 eV (0.8%), where the percentages are of those energies' mean size.", "method": "Plane-wave PAW DFT in our DFT code. rev-vdW-DF2 made the structures and vibrations, from starts that learned potentials proposed, and r²SCAN+rVV10, optB88-vdW and RPBE are single points on those structures. optB88-vdW is close kin to rev-vdW-DF2, so their agreement shows little, and RPBE has no dispersion, so it binds large fragments too weakly. A star marks what is adsorbed. Each fragment is alone in its cell on a clean face, where a film that grows is crowded and rough. Energies are electronic, with no zero-point energy unless they say so. The slab is W64, with its lowest 32 atoms held, in a cell of 1.14 nm² by 25 Å, with a dipole correction. Its k-mesh is 3×3 for structures and 3×3 for energies, which are extrapolated from a Gaussian smearing of 0.2 eV. Each energy had a search for lower electronic states. rev-vdW-DF2's also tested for a magnet, and the other methods have spin only where it found one. Wavenumbers are with the slab held still, so by the reduced mass the stretch of a bond to one of its atoms is too low, by up to about half where that atom is much the lighter. Reactants and products are each at their lowest found, and apart, from runs that aren't among those timed here. Atoms count as bonded within 1.22 times the sum of their covalent radii plus 0.1 Å, and hollows of different stacking aren't told apart.", "search": "The learned potential PET-MAD began 18 scans and 40 guesses with the bonds half made, and refined the lowest, which it also tried at 24 other places. Another learned potential climbed from 32 copies of the lowest tops. DFT tried 3 of the lowest paths, and a lower one may exist. Moves between sites and conformers are taken to be faster than the step. One calculator jumped between all these structures, which is the likely cause of any warning on its trajectory's energy.", "known_errors": ["Against 15 barriers of small molecules on Ru, Rh, Ir and NiAl, derived from measurements (three are those of functionals that match molecular beams, one of them RPBE), the mean absolute error was 0.41 eV (46% of the mean size) in rev-vdW-DF2, 0.50 (55%) in r²SCAN+rVV10, 0.35 (39%) in optB88-vdW and 0.16 (18%) in RPBE. On average rev-vdW-DF2 put the 7 from the gas 0.56 eV (77%) too low, the 5 splittings on the surface 0.29 eV (31%) too low and the 3 recombinations 0.28 eV (22%) too high. In rev-vdW-DF2, 29 differences between them of over 0.2 eV (0.87 on average) were 58% off, and 86% had the right sign. So rev-vdW-DF2 missed our pass mark (0.2 eV and 25%, with differences under 50% off and 85% right in sign). RPBE met it. Trends between faces are barely tested. No measured case had a halogen, a precursor or a large ligand, or was on Mo or a silicide.", "A random 162 steps were searched again on PET-MAD alone, about three times as hard and from another seed. In rev-vdW-DF2 its top was over 0.1 eV lower (about 14% of a typical barrier) in 24, and that much higher in 11. Only 10 of the lower ones were converged saddles that lead to the products, and those were at most 0.5 eV lower.", "As a test of the program alone, VASP made r²SCAN+rVV10 single points on the same structures for 1099 steps of smaller fragments without spin. Its barriers differed from our DFT code's by a mean 0.004 eV (0.6% of their mean size), and by at most 0.03."], "outcome": "The top is a saddle that was converged on DFT's forces, with a negative curvature along its mode. DFT relaxations from its two sides gave the structures before and after it. Those could stop at 0.05 eV/Å, so either may be a shelf and no true minimum.", "top_above_the_reactants_eV": {"rev-vdW-DF2": 1.78, "r²SCAN+rVV10": 1.95, "optB88-vdW": 1.79, "RPBE": 1.8, "range": "0.17 eV, 9% of their mean size (0.17 eV without RPBE)"}, "reaction_energy_eV": {"rev-vdW-DF2": 1.29, "r²SCAN+rVV10": 1.35, "optB88-vdW": 1.34, "RPBE": 1.44, "range": "0.15 eV, 11% of their mean size (0.06 eV without RPBE)", "signs": "agree"}, "rates": {"about": "By transition-state theory, at kT/h over the highest in free energy of the top and the two sides, with no tunnelling, diffusion or count of equivalent paths. Where two fragments meet, a constant is per site, and is to be multiplied by both coverages. The adsorbate's atoms vibrate harmonically on a rigid slab, with imaginary modes and those under 50 cm⁻¹ raised to that, which understates the entropy of what is loosely bound.", "°C": [200, 300, 400], "forward": {"rev-vdW-DF2_zero_point_change_to_the_top_eV": -0.11, "rev-vdW-DF2_prefactor_over_the_top_at_300_°C_per_s": "1.8e+12", "log10_rate_constant_per_s": {"rev-vdW-DF2": [-5.6, -2.4, -0.2], "r²SCAN+rVV10": [-7.4, -3.9, -1.5], "optB88-vdW": [-5.6, -2.5, -0.3], "RPBE": [-5.8, -2.6, -0.4], "range": [1.8, 1.5, 1.3], "range_without_RPBE": [1.8, 1.5, 1.3]}}, "backward": {"rev-vdW-DF2_zero_point_change_to_the_top_eV": -0.08, "rev-vdW-DF2_prefactor_over_the_top_at_300_°C_per_s": "7.3e+12", "log10_rate_constant_per_s": {"rev-vdW-DF2": [8.4, 9.2, 9.8], "r²SCAN+rVV10": [7.3, 8.3, 9.0], "optB88-vdW": [8.9, 9.6, 10.1], "RPBE": [9.8, 10.4, 10.8], "range": [2.5, 2.1, 1.8], "range_without_RPBE": [1.6, 1.3, 1.1]}}}, "in_rev-vdW-DF2": {"apart": {"CH3NC*": "C to 3 W; N to 3 W", "O*": "O to 3 W", "CH2NC*": "C to 3 W; N to 2 W; C to 1 W", "OH*": "O to 3 W"}, "along_the_path": {"before": {"eV_against_the_top_on_the_structures_mesh": -1.52, "parting_C3–H6_Å": 1.1, "forming_H6–O7_Å": 3.0, "bonded": "C to 3 W; N to 1 W; O to 3 W"}, "top": {"eV_against_the_top_on_the_structures_mesh": 0.0, "parting_C3–H6_Å": 1.67, "forming_H6–O7_Å": 1.08, "bonded": "C to 3 W; N to 1 W; O to 3 W"}, "after": {"eV_against_the_top_on_the_structures_mesh": -0.15, "parting_C3–H6_Å": 3.06, "forming_H6–O7_Å": 0.98, "bonded": "C to 3 W; N to 1 W; O to 3 W"}}, "at_the_top": {"bonds_to_the_slab_Å": {"C1–W(s)": [2.01, 2.25, 2.35], "N2–W(s)": [2.13], "O7–W(s)": [2.13, 2.15, 2.21]}, "own_bonds_Å": {"C1–N2": 1.34, "N2–C3": 1.34, "C3–H4": 1.09, "C3–H5": 1.09, "H6–O7": 1.08}, "bader_charge_e": -1.82, "bader_charges_e": {"C1": -0.32, "N2": -1.27, "C3": 0.34, "H4": 0.06, "H5": 0.06, "H6": 0.5, "O7": -1.19}, "work_function_eV": {"clean": 5.02, "with_it": 4.51}, "d_band_centre_of_the_bonded_atoms_when_clean_eV": 0.0, "largest_move_of_a_slab_atom_Å": 0.14, "wavenumbers_cm-1": "527i 161 171 258 277 335 367 413 479 572 606 637 927 1058 1095 1145 1409 1433 1759 3005 3127", "structure_Å": "C1 0.00 0.00 1.42; N2 -0.72 -0.92 2.07; C3 -1.44 -0.88 3.20; H4 -1.90 -1.82 3.51; H5 -1.17 -0.12 3.95; H6 -2.69 -0.20 2.34; O7 -3.09 0.09 1.37; W(s) -0.65 -1.70 0.08; W(s) -1.64 1.00 0.07; W(s) 1.11 0.98 0.06; W(s) -3.44 -1.63 0.02; W(s) -4.44 1.03 0.03"}}, "run_times": ["a search for a fragment's poses with the learned potential PET-MAD (70 atoms): 274 s on 16 vCPUs (Intel Xeon).", "a search for a step's saddles with the learned potential PET-MAD (71 atoms): 829 s on 16 vCPUs (AMD EPYC).", "rev-vdW-DF2 search for a saddle and its ends in our DFT code, with the learned potential PET-MAD choosing the steps (71 atoms): 2,165 s on 16 vCPUs (Intel Xeon).", "rev-vdW-DF2 relaxation of a slab in our DFT code (64 atoms): 78 s on 16 vCPUs (Intel Xeon).", "rev-vdW-DF2 single point on a slab in our DFT code, with a search for lower electronic states, 3 runs (64 to 71 atoms): 122 to 643 s each on 16 vCPUs (AMD EPYC, Intel Xeon).", "r²SCAN+rVV10 single point on a slab in our DFT code, with a search for lower electronic states, 2 runs (64 to 71 atoms): 151 to 162 s each on 16 vCPUs (AMD EPYC).", "optB88-vdW single point on a slab in our DFT code, with a search for lower electronic states, 2 runs (64 to 71 atoms): 45 to 67 s each on 16 vCPUs (AMD EPYC).", "RPBE single point on a slab in our DFT code, with a search for lower electronic states, 2 runs (64 to 71 atoms): 29 to 59 s each on 16 vCPUs (AMD EPYC).", "searches for saddles and their ends with a learned potential, and not DFT (71 atoms): 14 s on one shared H100.", "rev-vdW-DF2 force constants of an adsorbate by finite differences in our DFT code, 2 runs (71 atoms): 834 to 1,464 s each on 16 vCPUs (AMD EPYC)."]}